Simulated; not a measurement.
{"material": "amorphous SiO₂/largely crystalline HfO₂ with an oxide layer of 75% Ba and 25% Yb", "family": "dipole layers between amorphous silica and largely crystalline hafnia", "design": {"dopant": "Yb", "codopant": "Ba", "share": 75}, "added_cations_1e14_per_cm2": {"Ba": 5.44, "Yb": 1.81}, "method": "Learned potentials made this structure. NEP89 quenched the two films, and PET-MAD relaxed them, and then, with every mass set to 25 u, melted the middle of the stack at 5000 K, held it at 3200 K for 4.5 ps, cooled it to 1400 K in 9 ps and then to 100 K, and relaxed it. r²SCAN in VASP at 420 eV (PAW, Γ point, dipole correction) then relaxed it for up to 12 steps, towards 0.12 eV/Å. Atoms tagged 0 stayed where the potentials put them, and those tagged 2 moved as one body. A threshold shift is the vacuum step of a blank, which is the same stack with a layer of HfO₂, less this stack's. The learned potential is poor for open 4f shells, so it melted Lu in place of Yb, and only the DFT relaxation tells the two apart. There Yb is trivalent, with its 4f electrons held in the core, so their levels are left out of the gap. Our DFT code has no PAW file of Eu, Gd or Yb with 4f in the core, so VASP calculated these cells. The undoped ones are our DFT code's.", "check_against_measurements": "This method missed its check: for six elements, differences between mean shifts were 0.32 V off, where 0.25 was allowed and predicting no change gives 0.44. That supports a large change's direction, and not its size. The other quantities are unchecked. No measured shift was compared for Ba. No measured shift was compared for Yb.", "limits": "There is no silicon channel, gate metal or fixed charge, and the layer was put at the interface by hand. The potentials have no explicit long-range electrostatics. PET-MAD's energies favour large dipoles more than r²SCAN's do, so it probably exaggerates differences between layers. The slab's free faces can set its gap. The melt's height is fixed by an assumed volume for each oxide, which the added thickness mostly repeats.", "note": "This is one small glass. Its step scatters from glass to glass by 0.6 to 1.2 V, depending on the layer, so only the mean of many is a prediction. A state's shares are of its weight inside VASP's PAW spheres, and another division would give other shares.", "zero_of_the_shifts": "The blank only adds HfO₂ to HfO₂, which should shift nothing, yet its vacuum step lies 0.26 ± 0.05 V from that of the stack with no layer, for an unknown cause. So the zero of these shifts is unsure by about that much, and those from the blank were mostly more negative than the measured ones.", "threshold_shift_of_all_cells_V": {"mean": -1.179, "standard_error": 0.086, "cells": 127, "mean_from_the_stack_with_no_layer": -0.911}, "r2SCAN": {"vacuum_step_hafnia_less_silica_eV": 0.07, "slab_gap_eV": 3.503, "highest_filled_state_shares": {"Si": 0.0, "O": 0.9, "Hf": 0.07, "Yb": 0.03, "Ba": 0.0}, "lowest_empty_state_shares": {"Si": 0.31, "O": 0.62, "Hf": 0.0, "Yb": 0.01, "Ba": 0.06}, "threshold_shift_V": -2.002, "largest_force_left_eV_per_angstrom": 0.428, "dopants": {"Ba": {"effective_coordination_number": 5.95, "oxygen_bond_angstrom": 2.702, "share_of_its_oxygens_on_Si": 0.5, "share_of_its_oxygens_on_Hf": 0.67}, "Yb": {"effective_coordination_number": 4.77, "oxygen_bond_angstrom": 2.139, "share_of_its_oxygens_on_Si": 0.3, "share_of_its_oxygens_on_Hf": 0.8}}, "Si_O_Si_bridges": 42, "oxygens_on_one_Si": 12, "O_O_bonds": 0}, "structure_from_the_learned_potentials": {"cell_angstrom": [10.5, 10.5, 30.0], "elements": "Si O O O O Si Si O O O Si O Si O O Si Si O Si Si O O O O O O O Si O O Si O O O O O O O Si O Si Si O O Si O Si O O O O Si O O O O Si O O O Si O O Si O O Si O O Si Si Si O Hf Hf O O O O O O O O Hf O Hf O O O O O Hf O Hf O Hf O O O O O Hf Hf O O Hf Hf O O O O O Hf Hf O O O O Hf Hf O O O O Hf Hf O O O O Hf Hf O O Hf Hf O Hf Hf O O O Hf O O O Yb O Ba Ba O O O Yb Ba O Ba Ba O O Ba", "tags": "00000101101101110010101010110010110000110110010101101101111000011010010022122212111111222121212112212111221211122211112212211211122222211221221111111111111111111", "positions_angstrom": [[2.89, 8.423, 6.009], [7.888, 6.806, 6.357], [8.286, 2.009, 7.336], [9.665, 8.575, 5.861], [4.387, 8.602, 5.434], [0.191, 2.072, 13.008], [6.776, 9.222, 8.89], [4.282, 4.029, 9.624], [2.092, 0.244, 19.307], [8.072, 8.752, 8.027], [9.814, 8.401, 11.286], [9.148, 7.439, 10.206], [1.938, 3.24, 7.076], [6.959, 10.016, 10.264], [8.844, 0.038, 16.228], [7.892, 6.554, 9.696], [1.843, 8.073, 8.55], [3.144, 2.26, 6.596], [3.491, 5.23, 16.761], [1.388, 6.0, 6.551], [5.974, 2.262, 10.748], [4.971, 0.527, 5.844], [3.737, 6.836, 16.805], [1.742, 9.541, 5.652], [7.499, 5.468, 10.786], [8.966, 5.626, 8.545], [0.045, 3.646, 12.9], [10.275, 0.594, 15.655], [0.643, 9.047, 8.009], [0.4, 2.81, 6.772], [0.325, 0.661, 10.282], [2.182, 4.626, 6.313], [2.991, 6.684, 12.456], [0.588, 1.46, 16.805], [7.006, 9.18, 5.599], [5.868, 2.868, 6.288], [1.496, 6.551, 8.082], [10.315, 5.756, 6.253], [1.971, 6.909, 11.287], [6.621, 7.561, 9.422], [8.16, 8.385, 6.432], [5.625, 1.648, 12.221], [6.744, 0.52, 12.604], [10.125, 0.452, 6.381], [8.85, 5.644, 6.922], [1.938, 0.783, 10.461], [0.329, 9.528, 6.471], [2.227, 8.019, 10.104], [4.987, 1.571, 8.348], [10.114, 1.526, 11.495], [1.882, 5.418, 10.476], [9.874, 1.693, 7.353], [10.48, 9.627, 10.485], [4.132, 0.974, 12.026], [2.157, 7.042, 5.574], [6.137, 8.487, 12.523], [7.094, 9.564, 11.907], [2.616, 3.106, 11.282], [0.488, 7.412, 11.928], [5.635, 9.435, 7.764], [4.702, 1.822, 6.755], [6.578, 3.609, 8.65], [3.113, 8.473, 7.626], [2.697, 4.084, 10.002], [8.666, 9.102, 12.197], [1.97, 3.516, 8.661], [2.662, 1.539, 11.72], [10.328, 1.296, 8.838], [8.047, 4.34, 6.458], [5.382, 2.829, 9.38], [7.188, 3.207, 7.18], [5.518, 9.542, 6.15], [3.523, 2.162, 22.739], [0.022, 0.692, 24.132], [4.768, 6.861, 18.71], [7.018, 2.162, 22.743], [5.267, 4.65, 24.508], [5.273, 7.091, 24.559], [4.457, 4.798, 18.023], [5.274, 9.899, 24.505], [6.8, 0.423, 18.696], [7.423, 4.716, 18.365], [8.741, 5.934, 20.626], [3.439, 9.713, 20.402], [10.253, 1.212, 19.699], [10.384, 4.668, 20.48], [0.019, 4.69, 22.551], [0.017, 7.413, 22.746], [0.028, 9.941, 22.547], [1.729, 3.499, 20.807], [1.775, 9.896, 24.503], [9.745, 8.461, 16.496], [3.52, 4.691, 22.553], [7.12, 4.652, 20.348], [0.02, 2.165, 22.745], [7.695, 5.952, 16.619], [1.706, 8.798, 20.958], [3.52, 7.411, 22.749], [8.768, 4.65, 24.507], [3.807, 4.608, 15.286], [7.025, 7.409, 22.74], [1.275, 2.038, 18.653], [3.556, 4.184, 20.109], [0.068, 3.711, 18.651], [1.774, 1.838, 24.555], [3.523, 0.692, 24.13], [4.951, 1.42, 18.154], [8.766, 7.094, 24.566], [4.785, 0.826, 20.262], [5.613, 2.8, 13.299], [6.169, 6.401, 20.14], [3.526, 9.936, 22.548], [7.021, 5.943, 24.136], [8.769, 3.28, 23.034], [1.959, 4.767, 16.948], [5.355, 3.576, 20.803], [6.516, 7.426, 17.709], [8.613, 9.19, 20.675], [7.019, 0.694, 24.134], [8.77, 8.53, 23.031], [5.451, 8.909, 20.906], [1.768, 4.646, 24.507], [8.774, 9.902, 24.499], [6.058, 2.443, 16.902], [0.097, 9.833, 20.127], [1.77, 8.527, 23.031], [8.697, 3.379, 20.88], [0.696, 7.114, 16.207], [9.135, 6.965, 17.856], [5.268, 1.843, 24.561], [5.27, 3.282, 23.034], [5.273, 8.528, 23.032], [1.764, 7.088, 24.561], [7.021, 9.939, 22.55], [0.016, 5.942, 24.137], [6.573, 10.474, 20.589], [3.448, 6.07, 20.021], [1.771, 3.28, 23.031], [3.518, 5.941, 24.139], [0.648, 6.116, 19.454], [8.768, 1.842, 24.561], [7.022, 4.687, 22.552], [0.245, 5.605, 17.576], [3.929, 8.647, 18.862], [10.406, 9.174, 18.305], [1.721, 1.467, 13.032], [7.92, 7.494, 19.5], [4.4, 0.218, 16.813], [8.488, 2.346, 17.81], [1.313, 5.436, 14.289], [8.209, 7.682, 15.517], [6.636, 5.245, 15.086], [9.967, 1.486, 14.314], [5.561, 3.538, 15.236], [9.532, 4.021, 10.6], [3.26, 2.596, 18.662], [6.452, 9.542, 15.662], [2.47, 9.116, 16.889], [9.359, 4.826, 16.321], [0.52, 9.709, 15.32], [5.634, 6.076, 12.657]]}, "structure_after_r2SCAN": {"cell_angstrom": [10.5, 10.5, 30.0], "elements": "Si O O O O Si Si O O O Si O Si O O Si Si O Si Si O O O O O O O Si O O Si O O O O O O O Si O Si Si O O Si O Si O O O O Si O O O O Si O O O Si O O Si O O Si O O Si Si Si O Hf Hf O O O O O O O O Hf O Hf O O O O O Hf O Hf O Hf O O O O O Hf Hf O O Hf Hf O O O O O Hf Hf O O O O Hf Hf O O O O Hf Hf O O O O Hf Hf O O Hf Hf O Hf Hf O O O Hf O O O Yb O Ba Ba O O O Yb Ba O Ba Ba O O Ba", "tags": "00000101101101110010101010110010110000110110010101101101111000011010010022122212111111222121212112212111221211122211112212211211122222211221221111111111111111111", "positions_angstrom": [[2.89, 8.423, 6.009], [7.888, 6.806, 6.357], [8.286, 2.009, 7.336], [9.665, 8.575, 5.861], [4.387, 8.602, 5.434], [0.199, 2.202, 12.86], [6.776, 9.222, 8.89], [4.282, 4.078, 9.499], [2.3, 0.521, 18.902], [8.072, 8.752, 8.027], [9.796, 8.441, 11.253], [9.084, 7.488, 10.207], [1.938, 3.24, 7.076], [6.985, 10.059, 10.23], [8.853, 0.249, 16.038], [7.871, 6.572, 9.705], [1.843, 8.073, 8.55], [3.144, 2.26, 6.596], [3.605, 5.74, 16.036], [1.388, 6.0, 6.551], [5.939, 2.35, 10.771], [4.971, 0.527, 5.844], [3.875, 7.337, 16.189], [1.742, 9.541, 5.652], [7.379, 5.533, 10.79], [8.966, 5.626, 8.545], [0.031, 3.731, 12.461], [10.263, 0.84, 15.466], [0.643, 9.047, 8.009], [0.4, 2.81, 6.772], [0.353, 0.644, 10.263], [2.182, 4.626, 6.313], [2.961, 6.913, 12.48], [0.627, 1.671, 16.605], [7.006, 9.18, 5.599], [5.868, 2.868, 6.288], [1.496, 6.551, 8.082], [10.315, 5.756, 6.253], [1.988, 6.994, 11.271], [6.596, 7.583, 9.403], [8.16, 8.385, 6.432], [5.609, 1.702, 12.271], [6.815, 0.633, 12.555], [10.125, 0.452, 6.381], [8.85, 5.644, 6.922], [1.954, 0.804, 10.469], [0.329, 9.528, 6.471], [2.244, 8.08, 10.083], [4.987, 1.571, 8.348], [10.1, 1.405, 11.497], [2.041, 5.501, 10.487], [9.874, 1.693, 7.353], [10.479, 9.614, 10.392], [4.147, 0.961, 12.048], [2.157, 7.042, 5.574], [6.114, 8.614, 12.51], [7.112, 9.646, 11.888], [2.772, 3.12, 11.231], [0.475, 7.463, 11.867], [5.635, 9.435, 7.764], [4.702, 1.822, 6.755], [6.578, 3.609, 8.65], [3.113, 8.473, 7.626], [2.712, 4.131, 9.976], [8.682, 9.18, 12.174], [1.97, 3.516, 8.661], [2.697, 1.575, 11.712], [10.328, 1.296, 8.838], [8.047, 4.34, 6.458], [5.341, 2.854, 9.368], [7.188, 3.207, 7.18], [5.518, 9.542, 6.15], [3.53, 2.41, 22.397], [0.029, 0.94, 23.79], [4.89, 7.04, 18.165], [7.025, 2.41, 22.401], [5.274, 4.898, 24.166], [5.28, 7.339, 24.217], [4.804, 5.188, 17.013], [5.281, 10.147, 24.163], [6.754, 0.443, 18.327], [7.605, 5.007, 18.091], [8.763, 6.206, 20.35], [3.501, 9.886, 20.033], [10.418, 1.478, 19.485], [10.375, 4.92, 20.16], [0.026, 4.938, 22.21], [0.024, 7.661, 22.404], [0.034, 10.189, 22.205], [1.69, 3.71, 20.538], [1.782, 10.144, 24.161], [9.8, 8.687, 16.227], [3.527, 4.939, 22.211], [7.142, 4.953, 20.035], [0.027, 2.413, 22.403], [7.859, 6.106, 16.293], [1.745, 9.064, 20.608], [3.528, 7.659, 22.407], [8.775, 4.898, 24.165], [3.839, 5.039, 14.592], [7.032, 7.657, 22.398], [1.386, 2.299, 18.411], [3.547, 4.369, 19.996], [0.206, 3.982, 18.324], [1.782, 2.086, 24.213], [3.53, 0.94, 23.788], [4.961, 1.638, 17.942], [8.773, 7.342, 24.224], [4.846, 1.032, 19.998], [5.578, 2.824, 13.367], [6.196, 6.675, 19.713], [3.534, 10.184, 22.206], [7.028, 6.191, 23.794], [8.776, 3.528, 22.692], [2.139, 5.211, 16.504], [5.407, 3.834, 20.498], [6.669, 7.666, 17.335], [8.641, 9.426, 20.378], [7.026, 0.942, 23.792], [8.777, 8.778, 22.689], [5.452, 9.112, 20.596], [1.775, 4.894, 24.165], [8.781, 10.15, 24.157], [6.164, 2.802, 17.028], [0.109, 10.074, 19.864], [1.777, 8.775, 22.689], [8.699, 3.631, 20.524], [0.812, 7.446, 15.965], [9.265, 7.167, 17.558], [5.275, 2.091, 24.22], [5.276, 3.53, 22.692], [5.28, 8.776, 22.69], [1.771, 7.336, 24.219], [7.028, 10.187, 22.208], [0.023, 6.19, 23.795], [6.603, 10.634, 20.253], [3.552, 6.128, 19.353], [1.778, 3.528, 22.69], [3.524, 6.189, 23.797], [0.733, 6.354, 19.207], [8.775, 2.09, 24.219], [7.029, 4.935, 22.21], [0.428, 5.895, 17.303], [4.038, 8.84, 18.472], [10.389, 9.433, 18.063], [1.723, 1.59, 13.001], [8.014, 7.726, 19.147], [4.417, 0.732, 16.378], [8.562, 2.538, 17.667], [1.036, 5.575, 14.024], [8.34, 7.825, 15.207], [6.776, 5.261, 14.877], [9.918, 1.831, 14.208], [5.474, 3.769, 15.318], [8.722, 3.512, 10.569], [3.361, 3.002, 18.449], [6.436, 9.648, 15.578], [2.546, 9.513, 16.478], [9.584, 5.093, 15.992], [0.502, 9.984, 15.029], [5.475, 6.197, 12.702]]}, "run_times": ["melt and quench of 2 cells with the learned potential PET-MAD, 64 runs (161 atoms): 2,278 to 5,481 s each on 4 vCPUs (AMD EPYC, Intel Xeon).", "r²SCAN relaxation in VASP, 127 runs (161 atoms): 1,347 to 9,140 s each on 16 vCPUs (AMD EPYC, Intel Xeon).", "HSE06 single point in VASP, 4 runs (161 atoms): 1,898 to 2,344 s each on 16 vCPUs (AMD EPYC)."]}